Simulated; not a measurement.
{"formula": "ScHfV2O6", "space_group": "P1", "property": "band gap and magnetic moments under pressure", "method": {"name": "r²SCAN+U (U = 1 eV on V), from cells of slightly less and more volume with the shape and atoms relaxed, at 0 K", "program": "dft", "known_error": "In our tests of r²SCAN on nine mostly stiff crystals without moments, the gap's dE/d ln V was on average 1.0 eV from the measured one and its dE/dP 7 meV per GPa, though a soft crystal's error per GPa can be many times that, and those tests say nothing of a magnet's slopes."}, "notes": ["The slopes leave out spin–orbit coupling, which can change them.", "The remaining notes are on the crystal's structure and ground state.", "In our tests on oxides, the gap in r²SCAN with a U missed measured ones by 0.5 eV on average, and was about as often too wide as too narrow.", "r²SCAN+U can choose the wrong magnetic order, or give one to a crystal that really has none.", "With a U, an order of the d orbitals can distort a crystal far more than it really does."], "caution": "The crystal's structure or ground state is in some doubt; see the notes after the results.", "values": {"gap_slope_with_pressure_meV_per_GPa": -7.2, "gap_slope_with_log_volume_eV": 1.36, "least_direct_gap_slope_with_log_volume_eV": 1.34, "log_moment_slope_with_log_volume": 0.22, "hydrostatic_bulk_modulus_GPa": 189}, "structure": {"cell": {"a": 5.227, "b": 5.241, "c": 5.587, "alpha": 117.38, "beta": 90.04, "gamma": 119.63}, "sites": [["Sc", "1a", 0, 0, 0], ["Hf", "1a", 0.5024, 0.9967, 0.4991], ["V", "1a", 0.2998, 0.5909, 0.8895], ["V", "1a", 0.7986, 0.5872, 0.3863], ["O", "1a", 0.1001, 0.7773, 0.1758], ["O", "1a", 0.1998, 0.7716, 0.6842], ["O", "1a", 0.3936, 0.4885, 0.1779], ["O", "1a", 0.5789, 0.4778, 0.6863], ["O", "1a", 0.6911, 0.0812, 0.1833], ["O", "1a", 0.8993, 0.0932, 0.6825]], "relaxed_in": "r²SCAN+U (U = 1 eV on V)", "starting_structure": "a calculated one from the Alexandria database"}, "ground_state": {"method": "r²SCAN+U", "program": "dft", "energy_above_hull_meV_per_atom": 36, "band_gap_eV": 0.7, "band_gap_with_spin_orbit_eV": 0.7, "magnetic_order": "antiferromagnetic"}, "notes_on_the_results": {"notes": ["With 2% less and more volume (steps of 0.02 in ln V), and the shape and atoms relaxed, in the same magnetic order, the pressure changes by +3.94 and −3.63 GPa, which is a bulk modulus of 189 GPa. Each 1% of volume changes a by 0.29%, b by 0.29% and c by 0.37%, and the angles too.", "The r²SCAN+U gap changes by −27 meV when squeezed and by +27 meV when stretched, so dE/d ln V is 1.36 eV and dE/dP is −7.2 meV per GPa.", "The least direct gap changes by −27 meV when squeezed and by +27 meV when stretched, so its dE/d ln V is 1.34 eV and its dE/dP is −7.1 meV per GPa.", "The integral of the spin density's size, which is 0.50 μB per atom, changes by −0.45% when squeezed and by +0.44% when stretched, so d ln m/d ln V is 0.22.", "The remaining notes are on the crystal's structure and ground state.", "The crystal's relaxation began in space group R3 with 10 atoms in the primitive cell, and didn't keep that symmetry.", "Against the structure on which the magnetic orders were first compared, the lowest one's relaxation strains the crystal by up to 1.0%."]}, "run_times": {"this_property": ["r²SCAN+U relaxation in a fixed cell, 9 runs (20 atoms, 168 k-points, spin-polarised): from 53 s (2 steps) to 2.5 min (6 steps) on 16 vCPUs (AMD EPYC), summing to 16 min.", "r²SCAN+U single point with band energies, 3 runs (20 atoms, 168 k-points, spin-polarised): from 47 s (bands at 96 k-points) to 53 s (bands at 90 k-points) on 16 vCPUs (AMD EPYC), summing to 2.5 min.", "Together these used 5.0 vCPU-hours."]}}